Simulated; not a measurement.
{"material": "amorphous Ta₂O₅", "defect": "holes trapped by the film itself, singly and as a closed-shell pair", "method": "These results are calculated by density functional theory, in the hybrid HSE06 unless a key names another functional. The film is modelled by 6 periodic cells, with no surface, which were chosen from 8 for a low energy and a wide gap. First the learned potential PET-MAD-S 1.6 quenched them from the melt at about 70 K/ps, with springs to keep hot anions from pairing. r²SCAN then aged each by keeping whichever of over 100 local disturbances lowered it, and r²SCAN+rVV10 relaxed it to zero stress. Plain r²SCAN then relaxed its atoms once more. Each site is one cell, with the deepest trap that was found in it at each charge. A pair can lie elsewhere than a single carrier, or switch several bonds, so U needn't be one trap's. Our plane-wave PAW DFT code relaxed each charge at fixed volume and spin, first in r²SCAN (500 eV) from distorted starts and from the neighbouring charges' structures, and then in HSE06 (450 eV) from the best of those, at Γ. Spin–orbit coupling and zero-point motion are left out. Charged cells have Kumagai and Oba's correction, and vertical levels that of Gake et al., both in our own code, with the film's dielectric constants from perturbation theory in r²SCAN, at Γ in one to three of its cells.", "known_error": "In our tests, mostly on vacancies, H and main-group guests in oxides and nitrides, a site's thermodynamic level in HSE06 moved by 0.05 eV in VASP at the same structures (root mean square), by 0.2 in a cell four times as large, and by 0.2 with 60% more starts, which moved a mean of six sites by 0.1. Most hardly moved, and a few by 1 eV or more. Those starts moved HSE06's vertical levels by 0.4 eV, and formation energies in both HSE06 and r²SCAN by 0.2, apart from two sites in Si₃N₄. Where we compared them, HSE06's gaps of such cells lay from about 1.5 eV under measured ones (SiO₂ and AlN) to about 1 over (Nb₂O₅), so whether a level near an edge is in a real film's gap isn't settled.", "check_against_measurements": "In HSE06, eleven vertical levels in amorphous oxides were 0.9 eV from measured absorption, photoemission and detrapping energies (root mean square), which misses our bar of 0.6, though an absorption also has the attraction that these leave out. The error in a change was 1.2 eV, against 2.1 for predicting none. HSE06's thermodynamic levels in two silicate glasses failed against redox potentials in melts: under 80% of pairs were in order, and changes were worse than predicting none. A melt compensates each charge and these cells don't, and the errors follow the defect's charge, by about 1 eV for each unit.", "definitions": "A level is the Fermi level at which two relaxed charges are equal in energy, whatever barrier lies between them. A vertical level keeps the atoms of its first charge, and has no attraction between electron and hole. Each method's edges are its own highest filled and lowest empty levels of the same cell with nothing added. They can be tail states, and they and the film's own traps can lie on the miscoordinated atoms that a fast quench leaves. U is the level at which a charge gains an electron less that at which it loses one. A carrier counts as spread if under about half of it lies in a sphere of 15 atoms' volume. So small a cell can't hold a shallow, hydrogen-like state. A state with no unpaired electron is spin-restricted. Each method has its own state of each charge, which is the lowest that it found, except that one with a spread carrier has to be 0.7 eV lower to count. Charges that weren't tried can be lower, as the film itself can trap further carriers. A bond is any contact within 0.45 Å of the covalent radii's sum that no third atom bridges at over 80°. An atom's spin or share is that in its Voronoi cell.", "charges_tried": ["+2", "+1", "0"], "site": "1 of 6", "the_host_cells_atoms_by_number_of_bonds_in_r2scan": {"O": {"2": 53, "3": 22}, "Ta": {"5": 9, "6": 20, "7": 1}}, "structure_before_relaxing_made_from_the_r2scan_host": {"lattice_angstrom": [[11.413, -0.349, -0.217], [-0.349, 11.32, 0.13], [-0.217, 0.13, 11.125]], "positions_angstrom": {"O1": [8.39, 8.03, 9.64], "O2": [5.21, 3.06, 1.51], "O3": [7.69, 10.3, 8.72], "O4": [4.25, 1.83, 8.13], "O5": [6.27, 1.08, 4.28], "O6": [5.85, 6.81, 9.1], "O7": [4.13, 5.44, 6.31], "O8": [10.69, 1.02, 4.06], "O9": [8.63, 0.53, 6.04], "O10": [5.92, 9.08, 10.5], "O11": [3.2, 9.25, 10.87], "O12": [-0.06, 3.34, 7.17], "O13": [9.57, 10.36, 0.02], "O14": [6.86, 10.73, 1.04], "O15": [0.57, 10.47, 2.25], "O16": [1.5, 1.7, 1.94], "O17": [8.65, 8.27, 1.44], "O18": [6.28, 3.87, 9.94], "O19": [6.14, 5.51, 0.68], "O20": [3.11, 7.39, 8.04], "O21": [9.28, 5.94, 2.8], "O22": [1.87, -0.03, 10.65], "O23": [9.98, 3.54, 9.46], "O24": [7.25, 4.32, 3.04], "O25": [9.88, 3.52, 2.8], "O26": [8.43, 2.85, 4.96], "O27": [3.79, 1.83, 3.54], "O28": [4.26, 0.06, 5.82], "O29": [0.79, 9.4, 8.11], "O30": [2.76, 4.32, 2.14], "O31": [4.85, 0.27, 10.2], "O32": [7.99, 2.65, 7.74], "O33": [5.07, 8.6, 1.82], "O34": [8.62, 4.3, 0.26], "O35": [10.56, 4.83, 5.13], "O36": [10.38, 7.06, 7.51], "O37": [-0.1, 9.56, 10.89], "O38": [4.64, -0.11, 1.82], "O39": [7.36, 7.9, 7.12], "O40": [9.51, 7.58, 5.26], "O41": [2.03, 5.76, 4.74], "O42": [10.84, 8.05, 3.03], "O43": [1.51, 5.67, 7.2], "O44": [3.31, 2.27, -0.01], "O45": [3.38, 6.04, 10.67], "O46": [-0.06, 10.22, 5.11], "O47": [5.37, 9.81, 4.08], "O48": [7.79, 2.05, 1.37], "O49": [1.08, 4.5, 9.56], "O50": [0.58, 5.94, 2.25], "O51": [5.66, 3.14, 6.14], "O52": [4.26, 6.37, 3.05], "O53": [8.23, 5.36, 8.29], "O54": [10.3, 0.76, 1.53], "O55": [6.51, 0.71, 7.27], "O56": [1.75, 1.97, 8.68], "O57": [1.31, 8.18, 5.63], "O58": [0.87, 3.44, 4.14], "O59": [4.16, 7.89, 5.22], "O60": [0.0, 1.75, 10.65], "O61": [-0.08, 3.71, 1.16], "O62": [7.08, 7.5, 3.71], "O63": [2.76, 10.75, 8.67], "O64": [1.24, 7.51, 9.92], "O65": [10.34, 6.47, 0.13], "O66": [8.16, 1.45, 9.95], "O67": [2.15, 7.98, 2.87], "O68": [8.76, 9.84, 3.85], "O69": [7.89, 5.47, 5.55], "O70": [9.85, 9.88, 6.76], "O71": [5.2, 9.53, 7.87], "O72": [10.32, 0.97, 8.2], "O73": [2.59, 10.44, 4.03], "O74": [3.85, 4.58, 8.75], "O75": [2.52, 3.27, 6.22], "Ta76": [1.1, 9.34, 3.69], "Ta77": [3.37, 2.61, 1.91], "Ta78": [4.61, 0.02, 3.74], "Ta79": [1.64, 9.44, 9.86], "Ta80": [-0.04, 2.52, 2.77], "Ta81": [3.16, 1.22, 9.7], "Ta82": [8.88, 4.51, 4.22], "Ta83": [5.29, 7.96, 3.55], "Ta84": [5.01, 10.03, 0.52], "Ta85": [5.13, 5.49, 10.12], "Ta86": [-0.27, 8.85, 6.7], "Ta87": [9.63, 10.88, 5.09], "Ta88": [9.72, 8.22, -0.1], "Ta89": [4.08, 3.7, 7.03], "Ta90": [6.92, 3.82, 1.33], "Ta91": [2.92, 6.97, 6.23], "Ta92": [0.11, 2.85, 9.08], "Ta93": [0.8, 4.33, 5.88], "Ta94": [10.36, 4.92, 1.32], "Ta95": [4.39, 11.24, 7.65], "Ta96": [8.16, 3.8, 9.28], "Ta97": [2.38, 6.06, 2.94], "Ta98": [8.63, 6.63, 6.84], "Ta99": [8.56, 0.57, 0.56], "Ta100": [8.53, 0.69, 8.09], "Ta101": [6.61, 8.67, 8.83], "Ta102": [0.32, 0.05, 0.55], "Ta103": [9.0, 7.9, 3.32], "Ta104": [2.12, 6.02, 9.21], "Ta105": [7.01, 1.89, 5.72]}}, "gap_in_hse06_ev": 4.85, "gap_in_r2scan_ev": 3.75, "levels": [{"charges": "+2/+1", "above_valence_edge_in_hse06_ev": 1.93, "below_conduction_edge_in_hse06_ev": 2.93, "above_valence_edge_in_r2scan_ev": 0.95}, {"charges": "+1/0", "above_valence_edge_in_hse06_ev": 1.04, "below_conduction_edge_in_hse06_ev": 3.82, "above_valence_edge_in_r2scan_ev": 0.38}, {"charges": "+2/0", "above_valence_edge_in_hse06_ev": 1.48, "below_conduction_edge_in_hse06_ev": 3.37, "above_valence_edge_in_r2scan_ev": 0.66}], "vertical_levels": [{"from_charge": "+1", "to_charge": "0", "above_valence_edge_in_hse06_ev": 2.84, "below_conduction_edge_in_hse06_ev": 2.02}], "u_by_charge_in_hse06_ev": {"+1": -0.89}, "states_in_hse06": [{"charge": "+2", "unpaired_electrons": 0, "carriers": "bound", "lowest_of_the_charges_tried_at_fermi_levels": "below 1.48 eV", "correction_included_in_hse06_ev": 0.23, "new_bonds_between_anions": ["O50–O61 at 1.45 Å"], "trapped_pairs": [{"what": "two holes, in a new bond", "mainly_on": [{"atom": "O50", "bonds": "O at 1.45, Ta at 2.05, Ta at 2.14 Å"}, {"atom": "O61", "bonds": "O at 1.45, Ta at 2.05, Ta at 2.41 Å"}]}], "unpaired_electrons_tried_in_either_method": [0], "starts": {"HSE06": 2, "r²SCAN": 10}, "largest_force_ev_per_angstrom": 0.028, "relaxed_positions_of_atoms_that_moved_over_0.15_angstrom": {"O2": [5.22, 2.92, 1.69], "O19": [5.98, 5.44, 0.7], "O27": [3.65, 1.67, 3.6], "O30": [2.88, 4.23, 2.2], "O48": [7.82, 2.14, 1.25], "O50": [0.66, 5.47, 1.99], "O61": [0.34, 4.24, 1.3], "O65": [10.42, 6.65, 0.27], "O67": [1.89, 7.75, 2.73], "O73": [2.7, 10.14, 3.92], "Ta80": [-0.07, 2.51, 2.92], "Ta88": [9.69, 8.39, -0.05], "Ta94": [10.1, 5.09, 1.25], "Ta97": [2.52, 5.99, 2.93]}}, {"charge": "+1", "unpaired_electrons": 1, "carriers": "bound", "correction_included_in_hse06_ev": 0.05, "atoms_with_most_spin": [{"atom": "O61", "spin": 0.6, "bonds": "Ta at 1.96, Ta at 2.17 Å"}, {"atom": "O50", "spin": 0.41, "bonds": "Ta at 1.95, Ta at 2.01 Å"}], "other_minima": [{"uncorrected_energy_over_this_in_hse06_ev": 0.11, "unpaired_electrons": 1}], "unpaired_electrons_tried_in_either_method": [1], "starts": {"HSE06": 6, "r²SCAN": 7}, "largest_force_ev_per_angstrom": 0.027, "relaxed_positions_of_atoms_that_moved_over_0.15_angstrom": {"O50": [0.61, 5.72, 2.13], "O61": [0.02, 3.86, 1.14], "O67": [2.0, 7.86, 2.8], "O73": [2.65, 10.27, 3.98], "Ta94": [10.22, 5.0, 1.28]}}, {"charge": "0", "unpaired_electrons": 0, "lowest_of_the_charges_tried_at_fermi_levels": "above 1.48 eV", "unpaired_electrons_tried_in_either_method": [0], "starts": {"HSE06": 2, "r²SCAN": 3}, "largest_force_ev_per_angstrom": 0.027}]}